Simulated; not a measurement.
{"property": "capture of carriers at a defect's level", "host": "α-Al₂O₃", "formula": "Al2O3", "space_group": "R-3c", "defect": "Au on a site of Al", "symbol": "Au_Al", "level": "(+1/0)", "series": ["Capture at the levels of Au_Al in α-Al₂O₃", "Capture at the (+1/0) level of Au_Al in α-Al₂O₃, alone and with a neighbouring defect", "Capture at the (+1/0) level of defects on a site of Al in α-Al₂O₃", "Capture at the (+1/0) level of Au on a cation's site, in several hosts"], "method": "Every value is calculated by DFT, and not measured, in our plane-wave PAW DFT code. Each is under its method's name: the screened hybrid HSE06; DD-r²SCAN, which is r²SCAN with a share of 1/ε∞ = 0.322 of unscreened exact exchange; the middle-range hybrid HISS; or plain r²SCAN, whose gap is too narrow. The cell has 190 sites, on r²SCAN's lattice, with one mean-value k-point and smooth cutoffs centred on 510 eV (HSE06 and HISS) and 540 eV (DD-r²SCAN and r²SCAN). Each charge's start came from a search of many sites, shapes and spins in r²SCAN and HSE06. HSE06 relaxed those starts. To find two states that a downhill path joins, one charge's structure is then given the other charge and relaxed. Each method relaxed both states at those spins, and followed each along the line through the minima, with closed shells kept unpolarised. Lower electronic states were searched for at both minima's structures, and not at the other points. The points take a looser SCF tolerance than the default, which moved a test's energy by under 0.2 meV. Where the carrier leaves its orbital on the defect, the difference of the two curves is extended as a straight line. Levels have Kumagai and Oba's correction (Phys. Rev. B 89, 195205), and count from that method's own band edges. The ions beyond the cell are added, as a second vibration that a point charge displaces, to the relaxation energies, Huang–Rhys factors, light, barriers and cross-sections. Cross-sections follow Alkauskas, Yan and Van de Walle (Phys. Rev. B 90, 075202), on each method's anharmonic curves. All take HSE06's electron–phonon coupling with the bands within 26 meV of the edge, uncorrected for the cell's charge, and a point charge's Sommerfeld factor at HSE06's harmonic mean mass. That analysis is by our own code. There is no spin–orbit coupling, dispersion term, vibrational entropy or narrowing of the gap by vibrations.", "lab_check": {"result": "This kind missed most of the marks that were set before it was compared with measurements. Only its levels passed. The figures are HSE06's, mostly for Si, Ge and GaN, and no gate oxide or silicon nitride was checked.", "levels": "Passed in HSE06 and DD-r²SCAN, and missed in the other two. 55 of 57 were found, and missed by 0.13 eV on average (10% of the gap), and by up to 0.67. DD-r²SCAN's missed by 0.13, HISS's by 0.18 and r²SCAN's by 0.28. Differences within a host missed by 0.14 eV, which is 90% of their mean size, though those over 0.2 eV had the right sign in 93% of pairs. The only three in oxides (Ga₂O₃ and ZnO) were all about 0.4 eV too shallow (34 to 71% of their depth). HSE06's gaps of GaN and AlN are 8% too narrow, and the other hybrids' 5 to 16% too wide. Oxides' gaps may be further off.", "relaxation_energies": "Missed. 20 were too large by 0.17 eV on average (53% of the measured mean), as an offset and not a factor, and the other hybrids' were larger still. In GaN about 0.07 eV of that comes from how the measured ones are defined. Changes within a host were good to 28%, and those over 0.1 eV had the right sign in 96% of pairs. Ten phonon energies were 37% too low, largely as they leave out the ions beyond the cell.", "light": "Missed. All 16 energies were too low, by 0.45 eV on average (17%; DD-r²SCAN's missed by 12% and HISS's by 11%) and by up to 1.3 in ZnO, though changes over 0.2 eV within a host all had the right sign. Ten widths in GaN were within 11% on average, but their order was unreliable.", "cross_sections": "Missed badly. 30 of 44 got a value. The 16 that release under three times their relaxation energy were off by a median factor of 10, and by up to 10⁵. The other 14 were off by a median factor of about 6,000, and by up to 10¹⁰ or more, nearly all too low, as were all 7 at attractive centres.", "barriers": "Missed. The cross-sections' own had a value for only 11, which missed by 0.02 eV on average, or as much as their size. Of the 16 classical barriers on the curves, 8 were under 0.1 eV, and the rest were 0.12 to 2.3 eV. So a high barrier or a small cross-section here doesn't show that the real capture is slow."}, "known_error": "A random sample, of 69 levels of 25 defects, was repeated in HSE06 in a cell about twice as large, at one k-point. In gaps over 2 eV the levels moved by 0.3% of the gap on average, the relaxation energies by 1.5% of their mean and the barriers by 5% of theirs. In narrower gaps those were 1.3%, 7% and 27%, the last mostly in a few cases. Cross-sections typically moved under twofold, but at worst by over 10⁵ (in Ge). By the later, fuller set of those repeats, about one in nine distances between the minima, and one in seven Huang–Rhys factors, moved by 10% or more. Searching 26 crossings in all coordinates changed their barriers by about 20% of their mean, and lowered 5 by over 0.1 eV. In a small cell, VASP's HSE06 repeated 172 sums of the two relaxation energies to 0.3% of their mean in the wider gaps, and to 0.5% in the narrower. In one more it ended in another electronic state, and was 55% higher. A barrier that rests on an extended curve is rough. Searching 47 defects again, with three times the random moves, found a state that was over 0.1 eV lower at 5 of their 154 stable charges (3%), all in oxides.", "definitions": "Q is the mass-weighted distance along the straight line from the higher charge's minimum (x = 0) to the lower's (x = 1). A charge's relaxation energy is its energy at the other's structure above its own minimum. Its phonon energy is from the cell's curvature along Q about that minimum, and its Huang–Rhys factor counts the phonons in its relaxation. A barrier on the curves is the least classical energy at which the two states meet, with the carrier at its band's edge. Tunnelling or a crossing off the line can make a real activation energy far lower, and a repulsive centre's field adds to it. Marcus's is (released − λ)²/4λ, for the mean relaxation energy λ, where the two are within twofold. A capture is inverted if it releases more than the final charge's relaxation energy. Light's energies are vertical ones, between the level and that band's edge. They're given where they lie in the gap and both charges keep the carrier on the defect, and don't show that it glows. A width is at half height, for a Gaussian. It takes one vibration along the line for all those in the cell, and so is narrower than they would give wherever soft and stiff ones both take part. A cross-section is for direct capture by many phonons alone, into one final structure, and is the coefficient over √(3kT/m), with the density-of-states mass. It leaves out capture through excited or hydrogen-like states, other vibrations, Auger capture and light, so a real one can be far larger. The carrier is taken to be in its band, though many oxides trap holes by themselves. A host's atom between the sites, with an empty site beside it, has sometimes just swung aside by about 1 Å, with its bonds whole. A small v is a vacancy.", "notes_with_values_in_HSE06_unless_they_name_another_method": ["Some of these results are doubtful; see the notes after them."], "band_gap_eV": {"HSE06": 8.11, "DD-r²SCAN": 10.15, "HISS": 9.45, "r²SCAN": 7.15}, "level_above_valence_band_eV": {"HSE06": 2.49, "DD-r²SCAN": 3.23, "HISS": 2.94, "r²SCAN": 1.84}, "distance_between_the_minima_u½Å": {"HSE06": 1.83, "DD-r²SCAN": 1.84, "HISS": 1.84, "r²SCAN": 1.82}, "longest_move_of_an_atom_Å": {"HSE06": 0.13, "DD-r²SCAN": 0.13, "HISS": 0.13, "r²SCAN": 0.12}, "part_of_each_relaxation_energy_from_ions_beyond_the_cell_eV": 0.39, "states": [{"charge": 1, "net_spin_μB": 1, "structure_in_HSE06": "One Au lies on a 6-fold site of Al, with 6 O at 1.97 to 2.16 Å.", "relaxation_energy_eV": {"HSE06": 1.32, "DD-r²SCAN": 1.43, "HISS": 1.46, "r²SCAN": 1.14}, "phonon_energy_meV": {"HSE06": 51, "DD-r²SCAN": 54, "HISS": 55, "r²SCAN": 47}, "Huang_Rhys_factor": {"HSE06": 22.0, "DD-r²SCAN": 23.0, "HISS": 23.0, "r²SCAN": 19.0}}, {"charge": 0, "net_spin_μB": 2, "structure_in_HSE06": "One Au lies on a 6-fold site of Al, with 6 O at 2.06 to 2.16 Å.", "relaxation_energy_eV": {"HSE06": 1.48, "DD-r²SCAN": 1.59, "HISS": 1.62, "r²SCAN": 1.35}, "phonon_energy_meV": {"HSE06": 50, "DD-r²SCAN": 52, "HISS": 53, "r²SCAN": 47}, "Huang_Rhys_factor": {"HSE06": 25.0, "DD-r²SCAN": 27.0, "HISS": 27.0, "r²SCAN": 24.0}}], "electron_capture": {"reaction": "Au_Al(+1) + e⁻ → Au_Al(0)", "centre": "attractive", "energy_released_eV": {"HSE06": 5.62, "DD-r²SCAN": 6.92, "HISS": 6.51, "r²SCAN": 5.31}, "barrier_on_the_curves_eV": {"HSE06": "over 2.5", "DD-r²SCAN": "over 2.5", "HISS": "over 2.5", "r²SCAN": "over 2.5"}, "Marcus's_barrier_eV": {"HSE06": "over 2.5", "DD-r²SCAN": "over 2.5", "HISS": "over 2.5", "r²SCAN": "over 2.5"}, "emitted_light_eV": {"HSE06": 4.14, "DD-r²SCAN": 5.33, "HISS": 4.88, "r²SCAN": 3.97}, "its_width_at_0_K_eV": {"HSE06": 0.76, "DD-r²SCAN": 0.8, "HISS": 0.81, "r²SCAN": 0.73}, "absorbed_light_that_frees_the_carrier_eV": {"HSE06": 6.94, "DD-r²SCAN": 8.36, "HISS": 7.97, "r²SCAN": 6.46}, "doubts_on_the_cross_section": "In HSE06 the capture releases over three times its relaxation energy, where one vibration gives far too little, and other routes usually take over. The coupling is that of one of several orbitals of nearly the same energy, so the carrier's own may differ. An attractive centre often captures much faster through its hydrogen-like states.", "direct_multiphonon_cross_section_at_300_K_cm²": {"HSE06": "under 1e-24", "DD-r²SCAN": "under 1e-24", "HISS": "under 1e-24", "r²SCAN": "under 1e-24"}, "in_HSE06": {"coupling_eV_per_u½Å": 0.0046, "coupling_taken_at": "Au_Al(0)", "Sommerfeld_factor_at_300_K": 10.0}}, "hole_capture": {"reaction": "Au_Al(0) + h⁺ → Au_Al(+1)", "centre": "neutral", "energy_released_eV": {"HSE06": 2.49, "DD-r²SCAN": 3.23, "HISS": 2.94, "r²SCAN": 1.84}, "barrier_rests_on_an_extended_curve_in": "HSE06, DD-r²SCAN, HISS and r²SCAN", "Marcus's_barrier_eV": {"HSE06": 0.21, "DD-r²SCAN": 0.49, "HISS": 0.32, "r²SCAN": 0.07}, "emitted_light_eV": {"HSE06": 1.17, "DD-r²SCAN": 1.79, "HISS": 1.48, "r²SCAN": 0.7}, "its_width_at_0_K_eV": {"HSE06": 0.67, "DD-r²SCAN": 0.7, "HISS": 0.71}, "absorbed_light_that_frees_the_carrier_eV": {"HSE06": 3.97, "DD-r²SCAN": 4.82, "HISS": 4.56, "r²SCAN": 3.19}, "doubts_on_the_cross_section": "The coupling along the line is very weak, as it is where symmetry forbids it, so other vibrations, or a band just past the edge, may carry the capture. With the coupling at Au_Al(0) instead, HSE06 gives 2.6e-22 cm².", "direct_multiphonon_cross_section_at_300_K_cm²": {"HSE06": 3.8e-21, "DD-r²SCAN": 1.4e-23, "HISS": 4.4e-22, "r²SCAN": 1.4e-19}, "its_range_among_the_hybrids_in_decades": 2.4, "in_HSE06": {"coupling_eV_per_u½Å": 0.0003, "coupling_taken_at": "Au_Al(+1)", "Sommerfeld_factor_at_300_K": 1.0, "coefficient_at_300_K_cm³_per_s": 3e-14, "cross_section_cm²": {"150 K": 3e-21, "450 K": 6.7e-21}, "its_activation_energy_near_300_K_eV": 0.03}}, "agreement_between_methods": {"the_level_lies": {"in the gap's lower half": "HSE06, DD-r²SCAN, HISS and r²SCAN"}, "the_lower_barrier_on_the_curves_is": {"the hole's": "HSE06, DD-r²SCAN, HISS and r²SCAN"}, "the_electron's_capture_is": {"inverted": "HSE06, DD-r²SCAN, HISS and r²SCAN"}, "the_hole's_capture_is": {"inverted": "HSE06, DD-r²SCAN, HISS and r²SCAN"}, "range_of_λ_among_the_hybrids_as_percent_of_its_mean": 10}, "atoms_in_HSE06": {"orbital_that_takes_the_carrier": "By Löwdin's projections at x = 0.5 and one k-point, which can make like atoms differ, it has 39% on Au1 (mostly d), 14% on O1 (mostly p), 14% on O3 (mostly p), 13% on O2 (mostly p) and 13% on O4 (mostly p), and 1% on the half of the atoms that is furthest from the defect.", "bonds_and_near_distances_that_change_most_Å_from_+1_to_0": ["O3–Au1 2.001 → 2.159", "O4–Au1 2.003 → 2.159", "O1–Au1 1.971 → 2.060", "O2–Au1 1.973 → 2.060", "O4–Al1 2.082 → 1.995", "O1–Al2 1.963 → 1.879"], "columns": "atom | place at x = 0, in Å from the defect's middle | move to x = 1, in Å | moments at x = 0 and 1, in μB | Bader charges likewise", "nearest_atoms": ["Au1 | 0.00 0.00 0.00 | -0.01 0.00 0.08 | 0.40 0.95 | 1.52 1.25", "O1 | 1.75 -0.10 0.90 | 0.12 -0.03 0.02 | 0.02 0.15 | -1.39 -1.50", "O2 | -0.79 1.57 0.90 | -0.05 0.11 0.03 | 0.03 0.15 | -1.39 -1.50", "O3 | 0.79 -1.27 -1.32 | 0.03 -0.05 -0.09 | 0.03 0.16 | -1.40 -1.53", "O4 | -1.51 -0.04 -1.32 | -0.06 -0.02 -0.10 | 0.03 0.16 | -1.40 -1.53", "O5 | -1.05 -1.57 0.93 | 0.00 0.00 0.00 | 0.20 0.15 | -1.48 -1.50", "O6 | 0.73 1.40 -1.47 | 0.00 -0.03 0.05 | 0.21 0.16 | -1.49 -1.53", "Al1 | 0.01 0.03 -2.74 | -0.02 -0.04 0.08 | 0.00 0.00 | 2.58 2.59", "Al2 | 2.38 -1.39 2.24 | 0.02 0.01 -0.02 | 0.00 0.00 | 2.59 2.59"]}, "curves_in_HSE06": {"columns": "x | Q in u½Å | the cell's energy in eV above its own minimum, of Au_Al(+1) | of Au_Al(0). Brackets mark a point that the curve leaves out, as one charge's electrons are changing their state there or before it, and a dash one that wasn't obtained.", "points": ["-1.42 | -2.60 | 2.623 | 7.318", "-1.07 | -1.96 | 1.420 | 5.183", "-0.73 | -1.33 | 0.619 | 3.473", "-0.37 | -0.68 | 0.155 | 2.121", "0.00 | 0.00 | 0.000 | 1.086", "0.25 | 0.46 | 0.064 | 0.597", "0.50 | 0.91 | 0.247 | 0.260", "0.75 | 1.37 | 0.538 | 0.064", "1.00 | 1.83 | 0.925 | 0.000", "1.37 | 2.50 | (1.371) | 0.132", "1.79 | 3.28 | – | 0.587", "2.24 | 4.09 | – | 1.386", "2.72 | 4.97 | – | 2.583"]}, "host_crystal": {"primitive_cell_Å": ["-4.7596 0.0000 0.0000", "2.3798 -4.1219 0.0000", "-2.3798 1.3740 4.3321"], "supercell_matrix": [[-2, -3, -1], [0, 2, -1], [3, 0, -1]], "nearest_image_Å": 12.7, "means_over_directions_in_r²SCAN": {"optical_permittivity": 3.1, "static_permittivity": 10.1, "mean_longitudinal_optical_phonon_meV": 108}, "masses_of_one_band_and_valley_in_HSE06": {"electron": {"density_of_states": 0.38, "harmonic_mean": 0.38}, "hole": {"density_of_states": 2.1, "harmonic_mean": 0.9}}}, "notes_on_the_results": {"notes_with_values_in_HSE06_unless_they_name_another_method": ["In r²SCAN the carrier changes its orbital on the defect between the minima. The curves keep to one orbital, so barriers beyond that change are less sure."]}, "run_times": ["HSE06 relaxation and search for lower electronic states in our DFT code, 3 runs (190 atoms): 20 to 31 s each on one H100.", "HSE06 in our DFT code: both charges' relaxations, the points of both curves, and the searches for lower electronic states (190 atoms): 218 s on one H100.", "HSE06 relaxation of the perfect supercell, and band edges in the primitive cell, in our DFT code (190 atoms): 22 s on one H200.", "HSE06 electron–phonon couplings with the band edges in our DFT code (190 atoms): 126 s on one H100.", "DD-r²SCAN in our DFT code: both charges' relaxations, the points of both curves, and the searches for lower electronic states (190 atoms): 297 s on one H100.", "DD-r²SCAN relaxation of the perfect supercell, and band edges in the primitive cell, in our DFT code (190 atoms): 14 s on one H200.", "HISS in our DFT code: both charges' relaxations, the points of both curves, and the searches for lower electronic states (190 atoms): 276 s on one H100.", "HISS relaxation of the perfect supercell, and band edges in the primitive cell, in our DFT code (190 atoms): 28 s on one H200.", "r²SCAN in our DFT code: both charges' relaxations, the points of both curves, and the searches for lower electronic states (190 atoms): 908 s on 32 vCPUs (AMD EPYC 9755).", "r²SCAN relaxation of the perfect supercell, and band edges in the primitive cell, in our DFT code (190 atoms): 12 s on 32 vCPUs (AMD EPYC)."]}